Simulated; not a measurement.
{"formula": "ZnMnSe2", "space_group": "R3m", "property": "refractive index and optical absorption", "method": {"name": "r²SCAN by independent particles, moved to HSE06's gap, without excitons, local fields, phonons or spin–orbit coupling", "program": "dft", "known_error": "We have no test on magnets, and in our tests on 54 other crystals with direct gaps over 1.2 eV, it missed the refractive index measured below the gap by 3% on average."}, "notes": ["In a magnet one shift for all transitions is crude, and those within an ion's own shell, which colour many such crystals, are missing. Its magnetic order, with its orbitals, has less symmetry than the given structure, and so adds to any difference between polarisations. Domains, or warmth, would average that part out.", "The onsets share the error of HSE06's gap. In our tests on eight chalcogenides of divalent manganese, HSE06 missed the measured gap by 0.3 eV on average, and was about 1 eV too narrow in the one oxide.", "The remaining notes are on the crystal's structure and ground state.", "r²SCAN can choose the wrong magnetic order, or give one to a crystal that really has none."], "caution": "Some of these results are doubtful; see the notes after them.", "structure": {"cell": {"a": 4.052, "c": 20.132}, "sites": [["Zn", "3a", 0, 0, 0], ["Mn", "3a", 0, 0, 0.4994], ["Se", "3a", 0, 0, 0.3732], ["Se", "3a", 0, 0, 0.8779]], "relaxed_in": "r²SCAN", "starting_structure": "a calculated one from the Materials Project"}, "values": {"refractive_index_at_long_wavelengths": 2.43, "electronic_permittivity": 5.91, "refractive_index_at_589_nm": 2.6, "refractive_index_at_589_nm_by_polarisation": {"across c": 2.61, "along c": 2.58}, "birefringence_at_long_wavelengths": 0.032, "birefringence_at_589_nm": 0.043, "abbe_number": null, "onset_of_direct_absorption_at_1_per_μm_eV": 2.69, "onset_above_band_gap_eV": 0.29, "onset_of_direct_absorption_at_10_per_μm_eV": 3.4, "direct_absorption_at_589_nm_per_μm": 0, "efficiency_of_an_ideal_solar_cell_0.5_μm_thick_by_direct_absorption_percent": 9.4}, "ground_state": {"method": "r²SCAN", "program": "dft", "energy_above_hull_meV_per_atom": 14, "magnetic_order": "antiferromagnetic"}, "notes_on_the_results": {"notes": ["Every transition is moved up by 0.67 eV, which makes the least direct gap 2.45 eV, as in HSE06. The band gap in HSE06 is 2.40 eV, and without phonons nothing is absorbed between the two.", "The transition across r²SCAN's least direct gap is allowed: its Kane energy 2|p|²/m is 1.37 eV, as a mean over polarisations (0.82 across c and 2.5 along c).", "Some polarisation reaches 1 per μm at 2.49 eV, and at 2.75 eV all of them do, a spread of 0.25 eV. By axis, it is first reached at 2.71 eV across c and 2.58 eV along c.", "Up to 9 eV, the mean ε₂, smoothed by 0.1 eV, has peaks of 6.9 at 5.2 eV, 7.9 at 6.3 eV and 7.0 at 7.7 eV.", "The mean index rises by 0.1770 from 656 to 486 nm, for an Abbe number of 9.1, which doesn't count, since the crystal absorbs at or near those wavelengths.", "Sunlight (AM1.5G) offers 7.5 mA/cm² above the band gap of 2.40 eV, of which a film 500 nm thick on a mirror, with no reflection at its front, absorbs 4.9. With only the radiative loss of a perfect absorber with that gap, a film's efficiency would be 9.4%.", "The order of its spins splits polarisations that the given structure makes alike, so the spread of the onsets is unsure, and the birefringence may owe something to that order.", "The remaining notes are on the crystal's structure and ground state.", "A non-collinear magnetic order, of which none was calculated, is likely to be lower.", "In its magnetic order, a distortion shifts atoms by up to 0.02 Å, which is averaged out in the structure that is given.", "Without a U, the gap in r²SCAN of a compound with moments on an open d shell can be several times too narrow."]}, "run_times": {"this_property": ["HSE06 single point with band energies (16 atoms, 3×3×3 k-mesh, bands at 5 k-points, spin-polarised): 87 s on 16 vCPUs (AMD EPYC).", "r²SCAN single point with independent-particle optics (16 atoms, 128 k-points, 64-point k-mesh for the optics, 209 bands, k·p interpolation between the k-points, spin-polarised): 1.9 min on 16 vCPUs (AMD EPYC).", "r²SCAN single point with independent-particle optics (16 atoms, 128 k-points, 1 k-point for the optics, 48 empty bands, spin-polarised): 72 s on 16 vCPUs (AMD EPYC).", "Together these used 74 vCPU-minutes."]}}